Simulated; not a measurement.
{"formula": "Sr2GdOsO6", "space_group": "P2_1/c", "property": "refractive index and optical absorption", "method": {"name": "r²SCAN by independent particles, moved to HSE06's gap, without excitons, local fields, phonons or spin–orbit coupling", "program": "dft", "known_error": "We have no test on magnets, and in our tests on 54 other crystals with direct gaps over 1.2 eV, it missed the refractive index measured below the gap by 3% on average."}, "notes": ["Spin–orbit coupling, which is left out, may change the gap and this spectrum.", "The onsets share the error of HSE06's gap. In our one test on a magnet of a 4d or 5d metal HSE06's gap was about 2 eV wider than the measured one, and in 44 magnetic insulators of 3d metals it missed by 0.7 eV on average.", "The remaining notes are on the crystal's structure and ground state.", "The magnetic orders were compared without spin–orbit coupling, which is strong on Os, and can change which is lowest.", "r²SCAN can choose the wrong magnetic order, or give one to a crystal that really has none."], "caution": "Some of these results are doubtful; see the notes after them.", "values": {"refractive_index_at_long_wavelengths": 2.16, "electronic_permittivity": 4.65, "refractive_index_at_589_nm": 2.28, "refractive_index_at_589_nm_by_polarisation": {"at 62° from a": 2.25, "at 35° from c": 2.25, "at 32° from b": 2.33}, "birefringence_at_long_wavelengths": 0.035, "birefringence_at_589_nm": 0.078, "abbe_number": null, "onset_of_direct_absorption_at_1_per_μm_eV": 2.8, "onset_above_band_gap_eV": 0.65, "onset_of_direct_absorption_at_10_per_μm_eV": 2.97, "direct_absorption_at_589_nm_per_μm": 0, "efficiency_of_an_ideal_solar_cell_0.5_μm_thick_by_direct_absorption_percent": 6.2}, "structure": {"cell": {"a": 5.806, "b": 5.879, "c": 10.048, "beta": 124.88}, "sites": [["Sr", "4e", 0.26, 0.0386, 0.7506], ["Gd", "2a", 0, 0, 0], ["Os", "2d", 0.5, 0, 0.5], ["O", "4e", 0.1893, 0.0226, 0.2687], ["O", "4e", 0.2709, 0.6952, 0.0408], ["O", "4e", 0.3523, 0.229, 0.0437]], "relaxed_in": "r²SCAN", "starting_structure": "a calculated one from the Open Quantum Materials Database"}, "ground_state": {"method": "r²SCAN", "program": "dft", "energy_above_hull_meV_per_atom": 0, "magnetic_order": "antiferromagnetic"}, "notes_on_the_results": {"notes": ["Every transition is moved up by 1.20 eV, which makes the least direct gap 2.15 eV, as in HSE06. That is also its band gap.", "The transition across r²SCAN's least direct gap is forbidden or nearly so: its Kane energy 2|p|²/m is under 0.01 eV. The first transition at that point whose mean Kane energy is 1 eV or more lies 0.85 eV higher.", "Direct absorption that is under 1 per μm, but can still matter in a thick piece, begins at the least direct gap of 2.15 eV.", "Some polarisation reaches 1 per μm at 2.74 eV, and at 2.91 eV all of them do, a spread of 0.18 eV. The first polarisation lies at 21° from b and the last at 19° from c, 84° apart.", "Up to 9 eV, the mean ε₂, smoothed by 0.1 eV, has peaks of 4.2 at 3.1 eV and 5.5 at 5.2 eV.", "The mean index rises by 0.1522 from 656 to 486 nm, for an Abbe number of 8.4, which doesn't count, since the crystal absorbs at or near those wavelengths.", "Sunlight (AM1.5G) offers 11.5 mA/cm² above the band gap of 2.15 eV, of which a film 500 nm thick on a mirror, with no reflection at its front, absorbs 3.7. With only the radiative loss of a perfect absorber with that gap, a film's efficiency would be 6.2%. That is as uncertain as the absorption near the edge.", "The shift exceeds the gap that it corrects, so the strength of the absorption near the edge is uncertain. Where that absorption is strong, the index is uncertain too, even at long wavelengths. In a magnet one shift for all transitions is crude, and those within an ion's own shell, which colour many such crystals, are missing. If p, d or f levels of Os form a band edge, spin–orbit coupling mixes them, which can brighten a weak or forbidden transition, though not one that parity forbids, and can shrink the spread between polarisations. r²SCAN misplaces the f levels of Gd, so the transitions from or to them are unreliable.", "The remaining notes are on the crystal's structure and ground state.", "Without a U, the gap in r²SCAN of a compound with moments on an open d shell can be several times too narrow."]}, "run_times": {"this_property": ["HSE06 single point with band energies (40 atoms, 18 k-points, bands at 7 k-points, spin-polarised): 78 s on 32 vCPUs (Intel Xeon).", "r²SCAN single point with independent-particle optics (40 atoms, 80 k-points, 408 bands, k·p interpolation between the k-points, spin-polarised): 4.5 min on 16 vCPUs (Intel Xeon).", "r²SCAN single point with independent-particle optics (40 atoms, 80 k-points, 1 k-point for the optics, 159 empty bands, spin-polarised): 94 s on 16 vCPUs (AMD EPYC).", "Together these used 2.3 vCPU-hours."]}}